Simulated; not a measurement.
{"formula": "C7H7CaNO6", "space_group": "C2/c", "property": "one free layer's structure and bands, and the energy to peel it off the crystal", "method": {"name": "r²SCAN+rVV10, with HSE06 for the gap that is marked so", "program": "dft", "known_error": "In our tests its exfoliation energies lay within the wide scatter of measurements for three crystals and 35% under the one measurement for a fourth, the gaps of 11 monolayers were on average a fifth narrower than tunnelling spectra give on a substrate (which itself narrows them), and the ionisation energies of three dichalcogenides were within 0.15 eV of the usual values on a substrate, so that with the narrow gaps their affinities came out 0.4 to 0.6 eV too large, while wide-gap BN's ionisation energy was 1.5 eV too small. Those tests were all without HSE06."}, "notes": ["The layers touch through hydrogen atoms and may be held by hydrogen bonds, which hold none of the crystals in our tests.", "Here k is in the reciprocal vectors of the layer's cell.", "The layer's values leave out spin–orbit coupling.", "The shortest contact between the crystal's layers is O–H.", "The layer was relaxed with about 14 Å of vacuum between its images, keeping its symmetry, and wasn't tested for distortions or unstable vibrations. Its cell is converged to about 0.3% by its stress, with any steps made between relaxations in fixed cells.", "The space group and the ground state are the bulk crystal's, as are the sizes of the errors in the later notes, though their warnings about the method hold for the layer too.", "The remaining notes are on the crystal's structure and ground state.", "The gap in r²SCAN+rVV10 is typically 20 to 30% too narrow, by our tests."], "caution": "Some of these results are doubtful; see the notes after them.", "values": {"exfoliation_energy_meV_per_Å2": 32.3, "exfoliation_energy_meV_per_atom": 95, "layer_band_gap_eV": 3.99, "layer_gap_is_direct": null, "layer_least_direct_gap_eV": 4.02, "layer_least_direct_gap_at": "k = (0.5, −0.5)", "layer_band_gap_hse06_eV": 5.23, "layer_ionisation_energy_eV": 6.03, "layer_electron_affinity_eV": 2.04, "layer_magnetic_order": "none", "layer_thickness_between_outermost_nuclei_Å": 6.31, "layer_strain_when_freed_percent": {"least": -2.4, "greatest": -0.5}, "layer_spacing_in_the_crystal_Å": 3.46, "shortest_contact_between_layers_Å": 1.74}, "structure": {"free_layer": {"layer_group_in_its_standard_setting": "c211", "cell": {"a": 8.013, "b": 8.013, "gamma": 102.95}, "columns": ["element", "x", "y", "height_Å"], "atoms": [["Ca", 0.829, 0.171, 0.0], ["C", 0.6619, 0.8396, -0.353], ["C", 0.5843, 0.6527, -0.18], ["C", 0.6904, 0.537, -0.179], ["C", 0.4093, 0.5907, 0.0], ["C", 0.463, 0.3096, 0.179], ["C", 0.3473, 0.4157, 0.18], ["C", 0.1604, 0.3381, 0.353], ["O", 0.876, 0.1507, -2.375], ["O", 0.8163, 0.8812, -0.751], ["O", 0.5746, 0.9472, -0.073], ["O", 0.0528, 0.4254, 0.073], ["O", 0.1188, 0.1837, 0.751], ["O", 0.8493, 0.124, 2.375], ["N", 0.6317, 0.3683, 0.0], ["H", 0.8134, 0.1696, -3.157], ["H", 0.8553, 0.0272, -2.235], ["H", 0.8274, 0.5821, -0.31], ["H", 0.3229, 0.6771, 0.0], ["H", 0.4179, 0.1726, 0.31], ["H", 0.9728, 0.1447, 2.235], ["H", 0.8304, 0.1866, 3.157]], "relaxed_in": "r²SCAN+rVV10"}, "bulk_crystal": {"cell": {"a": 10.224, "b": 12.604, "c": 7.235, "beta": 107.01}, "sites": [["Ca", "4e", 0, 0.1556, 0.25], ["C", "4e", 0, 0.5749, 0.25], ["C", "8f", 0.1075, 0.4084, 0.2322], ["C", "8f", 0.1146, 0.4813, 0.7382], ["C", "8f", 0.2446, 0.4286, 0.7324], ["O", "8f", 0.0657, 0.1745, 0.5824], ["O", "8f", 0.1553, 0.0128, 0.2698], ["O", "8f", 0.248, 0.1713, 0.2683], ["N", "4e", 0, 0.3537, 0.25], ["H", "4e", 0, 0.661, 0.25], ["H", "8f", 0.0951, 0.1115, 0.6629], ["H", "8f", 0.1281, 0.2321, 0.6432], ["H", "8f", 0.1913, 0.3622, 0.2118]], "relaxed_in": "r²SCAN+rVV10", "starting_structure": "a measured one from the Crystallography Open Database"}}, "ground_state": {"method": "r²SCAN+rVV10", "program": "dft", "energy_above_hull_meV_per_atom": 149, "magnetic_order": "none"}, "notes_on_the_results": {"notes": ["The layer changes its shape when it's freed, with atoms moving by up to 0.9 Å.", "In the search for a better stacking of the layers, at least one stacking formed or broke a bond as its atoms relaxed, and is counted as it was before that.", "The layer's gap comes out indirect, with its valence top at k = (0.5, 0) and its conduction bottom at k = (0.5, −0.5), but by under 0.1 eV, too little for the method to settle.", "In HSE06, by the DFT code, at the same positions and without spin–orbit coupling, the layer's gap is 5.23 eV, direct or nearly so. The crystal's gap in HSE06 is 5.03 eV.", "The remaining notes are on the crystal's structure and ground state.", "The crystal's relaxation began in space group Cc with 44 atoms in the primitive cell, and ended within 0.03 Å of the higher symmetry of space group C2/c."]}, "run_times": {"this_property": ["r²SCAN+rVV10 single point, 7 runs: from 11 s to 19 s (both of those: 44 atoms, 36 k-points) on 16 vCPUs (AMD EPYC), summing to 96 s.", "r²SCAN+rVV10 single point (22 atoms, 9 k-points, cell with vacuum): 28 s on 4 vCPUs (AMD EPYC).", "r²SCAN+rVV10 relaxation in a fixed cell, 7 runs: from 15 s (22 atoms, 9 k-points, cell with vacuum, 5 steps) to 63 s (22 atoms, 9 k-points, cell with vacuum, 26 steps) on 16 vCPUs (AMD EPYC), summing to 3.8 min.", "r²SCAN+rVV10 single point with band energies, 3 runs (22 atoms, 9 k-points, cell with vacuum): from 26 s (bands at 38 k-points) to 54 s (bands at 81 k-points) on 16 vCPUs (AMD EPYC), summing to 1.9 min.", "HSE06 single point with band energies (22 atoms, 4 k-points, bands at 2 k-points, cell with vacuum): 34 s on 32 vCPUs (AMD EPYC).", "HSE06 single point with band energies (44 atoms, 12 k-points, bands at 2 k-points): 34 s on 16 vCPUs (AMD EPYC).", "Together these used 2.4 vCPU-hours."]}}